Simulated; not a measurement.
{"formula": "HgVBr2", "space_group": "P2/c", "property": "magnetic ground state among collinear orders", "method": {"name": "r²SCAN+U+rVV10 (U = 1 eV on V)", "program": "dft", "known_error": "On oxides and halides with a U in our tests, it told rightly whether a magnet has a net moment or is an antiferromagnet in 158 of 184, missed measured ordered moments by 0.3 μB on average, and gave an order to 10 of 11 that really have none. Its competing phases and elements may have used any of our builds. Put on one zero, their energies agreed within 0.13 meV per atom in nine of ten, but about one magnetic run in fifty ended in another state."}, "notes": ["The moments are spins alone, and a site's is that within a sphere whose radius is about 0.4 of its atom's shortest bond.", "The values with spin–orbit coupling rest on a further run, with no atom moved and the spins started along c. All the others leave it out.", "In our tests on five chlorides and bromides, the gap in r²SCAN with a U was up to 1.5 eV too narrow.", "With spin–orbit coupling a gap in r²SCAN+U+rVV10 is usually too narrow, so it needn't be nearer the real one than the gap without."], "caution": "Some of these results are doubtful; see the notes after them.", "values": {"magnetic_order": "antiferromagnetic", "kind_of_order_is_decided_in_this_method": true, "net_moment_μB_per_formula_unit": 0.0, "site_moments_μB": {"V": [2.55, -2.55]}, "with_spin_orbit": {"sizes_of_spin_moments_μB": {"V": 2.55}}, "without_it_on_the_same_k_points": {"sizes_of_spin_moments_μB": {"V": 2.55}}, "list_of_orders": [{"order": "the ground state's order (spins opposed in all of the V–V pairs at 3.70 Å, half at 3.73 Å, half at 6.42 Å, none at 6.47 Å and all at 9.35 Å)", "energy_meV_per_magnetic_atom": -38}, {"order": "spins opposed in all of the V–V pairs at 3.70 Å, half at 3.73 Å, half at 6.42 Å, all at 6.47 Å and none at 9.35 Å", "energy_meV_per_magnetic_atom": -37}, {"order": "spins opposed in all of the V–V pairs at 3.70 Å, half at 3.73 Å, half at 6.42 Å, all at 6.47 Å and all at 9.35 Å", "energy_meV_per_magnetic_atom": -37}, {"order": "spins opposed in none of the V–V pairs at 3.70 Å, all at 3.73 Å, all at 6.42 Å, none at 6.47 Å and none at 9.35 Å", "energy_meV_per_magnetic_atom": -33}, {"order": "parallel spins", "energy_meV_per_magnetic_atom": 0}]}, "structure": {"cell": {"a": 9.355, "b": 3.698, "c": 6.467, "beta": 90.13}, "sites": [["Hg", "2e", 0, 0.243, 0.25], ["V", "2f", 0.5, 0.24, 0.25], ["Br", "4g", 0.3366, 0.258, 0.5812]], "relaxed_in": "r²SCAN+U+rVV10 (U = 1 eV on V)", "starting_structure": "a calculated one from the Alexandria database"}, "ground_state": {"method": "r²SCAN+U+rVV10", "program": "dft", "energy_above_hull_meV_per_atom": 68}, "notes_on_the_results": {"notes": ["By their coarse meshes of k-points, the list's energies can be several meV off.", "The crystal's relaxation began in space group R-3m with 4 atoms in the primitive cell, and didn't keep that symmetry.", "Spins are opposed in all of the V–V pairs at 3.69 Å and in none at 3.76 Å. The spins form (110) layers 1.8 Å apart, two up and two down.", "This is the lowest state found from 22 collinear starts. The list's distances and energies, per V, are from rougher runs with fewer k-points, on one structure close to the final one. With the two compared states relaxed and with the full k-points, this state lies 33 meV per V below parallel spins. The list leaves out further states, from −33 up.", "Parallel spins gain 126 meV per V by a distortion that changes the crystal's symmetry, to which an opposed order led, and the comparison allows for that."]}}